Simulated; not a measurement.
{"formula": "Mn2P", "space_group": "Pnma", "property": "plasma frequency and Fermi velocity", "method": {"name": "r²SCAN", "program": "The DFT code and BoltzTraP2 26.3.1", "known_error": "In our tests on 28 metals, its plasma frequencies missed the measured ones by 13% in the median and were mostly too high, most of all in the magnets Fe and FeSn, at 1.7 and 2.6 times the measured."}, "notes": ["BoltzTraP2 interpolated the bands from 250 irreducible k-points. The sums over the Fermi surface are at 300 K, without spin–orbit coupling. The plasma frequency is Drude's, unscreened. All electrons are taken to have one mean free path λ, which isn't calculated. Correlations that make electrons heavier are left out.", "These are the figures of the magnetic order that is given, and can change much with that order.", "The remaining notes are on the crystal's structure and ground state.", "r²SCAN can give a metal moments that are too large, or that the real one lacks, and can choose the wrong order.", "r²SCAN's large moments on Mn made several metals' volumes over 5% too large in our tests."], "caution": "The crystal's structure or ground state is in some doubt; see the notes after the results.", "values": {"plasma_frequency_eV": 2.3, "rms_fermi_velocity_1e5_m_per_s": 3.11, "resistivity_times_mean_free_path_1e-16_ohm_m2": 31.6, "lowest_plasma_frequency_eV": 2.13, "highest_plasma_frequency_eV": 2.44, "resistivity_times_mean_free_path_along_best_axis_1e-16_ohm_m2": 27.8, "resistivity_times_mean_free_path_along_worst_axis_1e-16_ohm_m2": 37.0, "spin_polarisation_of_current_percent": -3}, "structure": {"cell": {"a": 6.092, "b": 3.322, "c": 7.111}, "sites": [["Mn", "4c", 0.0369, 0.25, 0.1644], ["Mn", "4c", 0.139, 0.25, 0.5637], ["P", "4c", 0.2605, 0.25, 0.8643]], "relaxed_in": "r²SCAN", "starting_structure": "a calculated one from the Open Quantum Materials Database"}, "ground_state": {"method": "r²SCAN", "program": "dft", "energy_above_hull_meV_per_atom": 0, "magnetic_order": "ferromagnetic", "kind_of_order_is_decided_in_this_method": false}, "notes_on_the_results": {"notes": ["The plasma frequency is 2.44 eV along b, 2.33 along c and 2.13 along a, with a root mean square of 2.30.", "The resistivity times λ is 27.8 × 10⁻¹⁶ Ω m² along b, 31.4 along c and 37.0 along a, with a harmonic mean of 31.6.", "The mean plasma frequency is 1.60 eV for the majority spin and 1.65 eV for the minority spin, which add in squares. In these sums the two spins have 0.07 and 0.18 states per eV and atom, with root-mean-square velocities of 4.21 and 2.60 × 10⁵ m/s. With one relaxation time, the current's spin polarisation is 3%, in favour of the minority spin.", "The remaining notes are on the crystal's structure and ground state.", "The magnetic order is undecided, since the lowest states are too close to rank with confidence."]}, "run_times": {"this_property": ["r²SCAN single point with band energies, 3 runs (12 atoms, 600 k-points, spin-polarised): from 18 s (bands at 250 k-points) to 26 s (bands at 320 k-points) on 16 vCPUs (AMD EPYC), summing to 64 s.", "BoltzTraP2, band interpolation and Boltzmann transport, 2 runs (12 atoms): 4 s (12 bands, 99 irreducible k-points) and 7 s (15 bands, 250 irreducible k-points) on 4 vCPUs (AMD EPYC).", "Together these used 18 vCPU-minutes."]}}